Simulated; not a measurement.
{"formula": "C14H12Cl2O2", "space_group": "P-1", "property": "refractive index and optical absorption", "method": {"name": "r²SCAN+rVV10 by independent particles, moved to HSE06's gap, without excitons, local fields, phonons or spin–orbit coupling", "program": "dft", "known_error": "In our tests on three crystals of molecules or rare-gas atoms the refractive index was 6 to 9% too high, partly because their relaxed cells are denser than the measured ones."}, "notes": ["Local fields, which are strong in a molecule or a molecular ion, would lower the index most along its bonds, and can halve the birefringence, though they hardly changed a carbonate's.", "The onsets rest on HSE06's gap, which is too narrow in such crystals, and leave out excitons, which lower a real edge and so take back much of that error, or reverse it. In our two tests, that gap lay 0.3 and 0.4 eV above the measured edge of absorption.", "Coordinates of k are in the reciprocal axes of the conventional cell.", "The remaining notes are on the crystal's structure and ground state.", "In a crystal of molecules, the gap in r²SCAN+rVV10 was typically 35 to 45% narrower than by G₀W₀ in our tests."], "values": {"refractive_index_at_long_wavelengths": 1.87, "electronic_permittivity": 3.49, "refractive_index_at_589_nm": 1.97, "refractive_index_at_589_nm_by_polarisation": {"at 39° from a": 1.57, "at 22° from c": 2.04, "at 26° from b": 2.24}, "birefringence_at_long_wavelengths": 0.533, "birefringence_at_589_nm": 0.671, "abbe_number": 8.9, "onset_of_direct_absorption_at_1_per_μm_eV": 3.18, "onset_above_band_gap_eV": 0.49, "onset_of_direct_absorption_at_10_per_μm_eV": 3.19, "direct_absorption_at_589_nm_per_μm": 0, "efficiency_of_an_ideal_solar_cell_0.5_μm_thick_by_direct_absorption_percent": 1.9}, "structure": {"cell": {"a": 4.277, "b": 9.912, "c": 14.514, "alpha": 88.74, "beta": 87.68, "gamma": 78.28}, "sites": [["C", "2i", 0.0194, 0.2865, 0.439], ["C", "2i", 0.0152, 1.0041, 0.8547], ["C", "2i", 0.0624, 0.1903, 0.2769], ["C", "2i", 0.1146, 0.291, 0.3411], ["C", "2i", 0.092, 0.9186, 0.6977], ["C", "2i", 0.137, 0.0999, 0.1197], ["C", "2i", 0.129, 0.0135, 0.7624], ["C", "2i", 0.1798, 0.1996, 0.1839], ["C", "2i", 0.2732, 0.3939, 0.3092], ["C", "2i", 0.3397, 0.3053, 0.1574], ["C", "2i", 0.3464, 0.6518, 0.1612], ["C", "2i", 0.389, 0.404, 0.2178], ["C", "2i", 0.3657, 0.1433, 0.6498], ["C", "2i", 0.4395, 0.4849, 0.8145], ["H", "2i", 0.0474, 0.0818, 0.9028], ["H", "2i", 0.1383, 0.3483, 0.4832], ["H", "2i", 0.1815, 0.9251, 0.6277], ["H", "2i", 0.2306, 0.1078, 0.0497], ["H", "2i", 0.1602, 0.6871, 0.2136], ["H", "2i", 0.1577, 0.1606, 0.6065], ["H", "2i", 0.2852, 0.4634, 0.7607], ["H", "2i", 0.2846, 0.5208, 0.8741], ["H", "2i", 0.43, 0.3095, 0.0865], ["H", "2i", 0.4701, 0.2346, 0.6495], ["H", "2i", 0.4549, 0.9437, 0.3757], ["H", "2i", 0.4859, 0.731, 0.1479], ["O", "2i", 0.17, 0.7786, 0.526], ["O", "2i", 0.2723, 0.1211, 0.7438], ["Cl", "2i", 0.1392, 0.64, 0.0561], ["Cl", "2i", 0.3226, 0.5233, 0.3837]], "relaxed_in": "r²SCAN+rVV10", "starting_structure": "a measured one from the Crystallography Open Database"}, "ground_state": {"method": "r²SCAN+rVV10", "program": "dft", "energy_above_hull_meV_per_atom": 218, "magnetic_order": "none"}, "notes_on_the_results": {"notes": ["Every transition is moved up by 0.69 eV, which makes the least direct gap 3.18 eV, as in HSE06. The band gap in HSE06 is 2.69 eV, and without phonons nothing is absorbed between the two.", "The transition across r²SCAN+rVV10's least direct gap, at the zone-boundary point k = (0.5, 0.5, 0), is weak: its Kane energy 2|p|²/m is 0.60 eV, as a mean over polarisations. That is summed over the 2 transitions within about 0.03 eV of the lowest. The first transition at that point whose mean Kane energy is 1 eV or more lies 1.33 eV higher. But absorption is strong just above that gap, so the transition across the least direct gap doesn't describe the edge.", "Some polarisation reaches 1 per μm at 3.18 eV, and at 3.79 eV all of them do, a spread of 0.61 eV. The first polarisation lies at 37° from c and the last at 47° from a, 69° apart. In between, the strongest absorption falls back to 0.00 per μm, at 3.49 eV.", "Up to 10 eV, the mean ε₂, smoothed by 0.1 eV, has 6 peaks, of which the lowest in energy and the most prominent are 3.7 at 3.3 eV, 3.8 at 3.9 eV, 5.8 at 5.1 eV and 1.2 at 6.6 eV.", "Sunlight (AM1.5G) offers 4.1 mA/cm² above the band gap of 2.69 eV, of which a film 500 nm thick on a mirror, with no reflection at its front, absorbs 0.9 by direct transitions. With only the radiative loss of a perfect absorber with that gap, a film's efficiency would be 1.9%. With so indirect a gap a real film also absorbs with a phonon's help, as silicon does, and could be far more efficient.", "The remaining notes are on the crystal's structure and ground state.", "Its volume ends 7% smaller than in the measured structure from which it began. The calculation leaves out thermal and zero-point expansion."]}, "run_times": {"this_property": ["HSE06 single point with band energies (60 atoms, 20 k-points, bands at 4 k-points): 40 s on 32 vCPUs (AMD EPYC).", "r²SCAN+rVV10 single point with independent-particle optics (60 atoms, 32 k-points, 240 bands, k·p interpolation between the k-points): 48 s on 16 vCPUs (AMD EPYC).", "r²SCAN+rVV10 single point with independent-particle optics (60 atoms, 32 k-points, 1 k-point for the optics, 78 empty bands): 31 s on 16 vCPUs (AMD EPYC).", "Together these used 42 vCPU-minutes."]}}